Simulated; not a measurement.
{"formula": "Cs2Li2TiO4", "space_group": "P-1", "property": "electric field gradients and quadrupole couplings", "method": {"name": "r²SCAN", "program": "dft", "known_error": "In our tests on 74 crystals, 83 quadrupole couplings of various elements lay typically 10% from the measured ones, and within 25% four times in five, though small ones can be far off."}, "notes": ["The gradients are for atoms at rest. Vzz is the tensor's principal value of largest size. A coupling is the size of eQVzz/h, for the isotope's tabulated quadrupole moment Q (Stone, IAEA, INDC(NDS)-0833, 2021). A site's number counts its element's sites in the structure's order.", "The remaining notes are on the crystal's structure and ground state.", "In a wide-gap oxide of Ti, V, Nb, Ta, Mo or W, the gap in r²SCAN is typically 0 to 15% below the measured edge of absorption, by our tests."], "caution": "Some of these results are doubtful; see the notes after them.", "structure": {"cell": {"a": 5.795, "b": 5.903, "c": 9.387, "alpha": 83.46, "beta": 74.31, "gamma": 86.66}, "sites": [["Cs", "2i", 0.0308, 0.1474, 0.2831], ["Cs", "2i", 0.2831, 0.7262, 0.0147], ["Li", "2i", 0.1932, 0.5846, 0.4248], ["Li", "2i", 0.4299, 0.1793, 0.4402], ["Ti", "2i", 0.36, 0.3189, 0.7099], ["O", "2i", 0.13, 0.3619, 0.6047], ["O", "2i", 0.2389, 0.2047, 0.8987], ["O", "2i", 0.4038, 0.8626, 0.4021], ["O", "2i", 0.4767, 0.4265, 0.291]], "relaxed_in": "r²SCAN", "starting_structure": "a calculated one from the Materials Project"}, "values": {"sites": {"Cs1": {"Vzz_1e21_V_per_m2": 5.87, "asymmetry": 0.6, "isotope": "133Cs", "quadrupole_coupling_size_MHz": 0.487, "highest_NQR_line_MHz": 0.1}, "Cs2": {"Vzz_1e21_V_per_m2": -6.47, "asymmetry": 0.6, "isotope": "133Cs", "quadrupole_coupling_size_MHz": 0.537, "highest_NQR_line_MHz": 0.111}, "Li1": {"Vzz_1e21_V_per_m2": 0.158, "asymmetry": 0.45, "isotope": "7Li", "quadrupole_coupling_size_MHz": 0.153, "highest_NQR_line_MHz": 0.079}, "Li2": {"Vzz_1e21_V_per_m2": 0.26, "asymmetry": 0.79, "isotope": "7Li", "quadrupole_coupling_size_MHz": 0.256, "highest_NQR_line_MHz": 0.141}, "Ti": {"Vzz_1e21_V_per_m2": 4.1, "asymmetry": 0.54, "Vzz_axis": "at 80° to its shortest bond (to O)", "isotope": "49Ti", "quadrupole_coupling_size_MHz": 24.5, "highest_NQR_line_MHz": 5.09}, "O1": {"Vzz_1e21_V_per_m2": 1.41, "asymmetry": 0.3, "isotope": "17O", "quadrupole_coupling_size_MHz": 0.871, "highest_NQR_line_MHz": 0.257}, "O2": {"Vzz_1e21_V_per_m2": 1.16, "asymmetry": 0.9, "isotope": "17O", "quadrupole_coupling_size_MHz": 0.72, "highest_NQR_line_MHz": 0.194}, "O3": {"Vzz_1e21_V_per_m2": -1.11, "asymmetry": 0.95, "isotope": "17O", "quadrupole_coupling_size_MHz": 0.689, "highest_NQR_line_MHz": 0.184}, "O4": {"Vzz_1e21_V_per_m2": 1.6, "asymmetry": 0.52, "isotope": "17O", "quadrupole_coupling_size_MHz": 0.993, "highest_NQR_line_MHz": 0.284}}}, "ground_state": {"method": "r²SCAN", "program": "dft", "energy_above_hull_meV_per_atom": 0, "magnetic_order": "none"}, "notes_on_the_results": {"notes": ["Where the asymmetry is near 1, Vzz's sign and axis say little."]}, "run_times": {"this_property": ["r²SCAN single point with electric field gradients (18 atoms, 140 k-points): 14 s on 16 vCPUs (AMD EPYC)."]}}